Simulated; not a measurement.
{"material": "amorphous SiO₂/largely crystalline HfO₂ with an oxide layer of 75% Al and 25% Ho", "family": "dipole layers between amorphous silica and largely crystalline hafnia", "design": {"dopant": "Al", "codopant": "Ho", "share": 25}, "added_cations_1e14_per_cm2": {"Al": 5.44, "Ho": 1.81}, "method": "Learned potentials made this structure. NEP89 quenched the two films, and PET-MAD relaxed them, and then, with every mass set to 25 u, melted the middle of the stack at 5000 K, held it at 3200 K for 4.5 ps, cooled it to 1400 K in 9 ps and then to 100 K, and relaxed it. r²SCAN in our DFT code at 500 eV (PAW, Γ point, dipole correction) then relaxed it for up to 12 steps, towards 0.12 eV/Å. Atoms tagged 0 stayed where the potentials put them, and those tagged 2 moved as one body. The undoped stacks' and crystalline oxides' values were calculated beforehand in our DFT code, with the same PAW files. A threshold shift is the vacuum step of a blank, which is the same stack with a layer of HfO₂, less this stack's. The learned potential is poor for open 4f shells, so it melted Y in place of Ho, and only the DFT relaxation tells the two apart. There Ho is trivalent, with its 4f electrons held in the core, so their levels are left out of the gap.", "check_against_measurements": "This method missed its check: for six elements, differences between mean shifts were 0.32 V off, where 0.25 was allowed and predicting no change gives 0.44. That supports a large change's direction, and not its size. The other quantities are unchecked. Measured with Al alone, in other stacks: +40 mV for each 10¹⁴/cm² (Suarez-Segovia et al., IEEE Electron Device Letters), and +0.12 V for 0.56 nm of its oxide (Zheng et al., IEEE Transactions on Electron Devices, 2022). No measured shift was compared for Ho.", "limits": "There is no silicon channel, gate metal or fixed charge, and the layer was put at the interface by hand. The potentials have no explicit long-range electrostatics. PET-MAD's energies favour large dipoles more than r²SCAN's do, so it probably exaggerates differences between layers. The slab's free faces can set its gap. The melt's height is fixed by an assumed volume for each oxide, which the added thickness mostly repeats.", "note": "This is one small glass. Its step scatters from glass to glass by 0.6 to 1.2 V, depending on the layer, so only the mean of many is a prediction. A state's shares are as our DFT code divides it among the atoms, and another division would give other shares.", "caution": "Some of these results are doubtful; see the notes after them.", "zero_of_the_shifts": "The blank only adds HfO₂ to HfO₂, which should shift nothing, yet its vacuum step lies 0.26 ± 0.05 V from that of the stack with no layer, for an unknown cause. So the zero of these shifts is unsure by about that much, and those from the blank were mostly more negative than the measured ones.", "threshold_shift_of_all_cells_V": {"mean": 0.084, "standard_error": 0.072, "cells": 127, "mean_from_the_stack_with_no_layer": 0.348}, "r2SCAN": {"vacuum_step_hafnia_less_silica_eV": -3.38, "slab_gap_eV": 2.9, "highest_filled_state_shares": {"O": 0.95, "Si": 0.03, "Hf": 0.0, "Ho": 0.01, "Al": 0.0}, "lowest_empty_state_shares": {"O": 0.38, "Si": 0.0, "Hf": 0.61, "Ho": 0.0, "Al": 0.0}, "threshold_shift_V": 1.474, "largest_force_left_eV_per_angstrom": 0.615, "dopants": {"Al": {"effective_coordination_number": 4.43, "oxygen_bond_angstrom": 1.837, "share_of_its_oxygens_on_Si": 0.48, "share_of_its_oxygens_on_Hf": 0.72}, "Ho": {"effective_coordination_number": 4.36, "oxygen_bond_angstrom": 2.211, "share_of_its_oxygens_on_Si": 0.78, "share_of_its_oxygens_on_Hf": 0.33}}, "Si_O_Si_bridges": 39, "oxygens_on_one_Si": 18, "O_O_bonds": 0}, "structure_from_the_learned_potentials": {"cell_angstrom": [10.5, 10.5, 29.0], "elements": "O O O O O Si O Si O O O O Si O Si O Si O Si O O O O Si O Si Si Si O Si O O O Si O Si Si O Si Si O O Si O O Si O Si O O O O O O O Si Si O O O O Si O O O O O O Si O O Si O Hf O O O O Hf Hf O O Hf O O Hf O O Hf O Hf O O O O O Hf O Hf O O O O O O O Hf O O O Hf Hf Hf O O Hf O Hf Hf O O O Hf Hf Hf O O O O O O Hf Hf Hf O O Hf O O O O O O Hf O O O Ho O O Ho Al O O O Al O Al O O Al O Al Al", "tags": "00010111010101100110000000010110111000000010110111001100010111111011110112222121121122112121222212112222122121122112121222111122211211121111121211111111111111111111", "positions_angstrom": [[1.98, 3.914, 8.113], [7.871, 2.614, 8.231], [5.545, 5.747, 6.735], [4.388, 7.431, 9.935], [4.013, 0.08, 6.155], [10.256, 2.149, 10.438], [4.896, 5.046, 10.89], [1.581, 5.071, 11.769], [9.98, 6.447, 5.353], [9.533, 3.719, 14.721], [4.756, 4.007, 8.502], [6.69, 3.336, 10.319], [0.583, 4.335, 8.842], [6.263, 8.955, 10.67], [1.281, 8.55, 14.683], [0.914, 9.46, 9.092], [7.845, 2.907, 6.616], [10.236, 2.927, 11.812], [1.983, 0.037, 9.72], [8.814, 4.104, 6.095], [8.344, 1.584, 5.78], [6.611, 7.559, 8.412], [1.002, 4.284, 5.699], [5.262, 9.753, 6.771], [1.362, 9.98, 6.579], [8.335, 0.04, 6.303], [10.143, 5.045, 6.194], [3.738, 3.751, 14.61], [5.351, 8.254, 6.147], [5.196, 6.146, 13.964], [7.202, 1.814, 13.894], [2.798, 0.661, 8.406], [0.609, 5.45, 13.02], [6.479, 10.444, 11.251], [7.809, 10.34, 12.196], [9.176, 7.733, 5.992], [5.084, 4.227, 6.933], [10.095, 8.07, 7.288], [2.203, 3.553, 6.525], [0.196, 9.522, 7.644], [6.27, 3.27, 6.365], [4.989, 9.603, 8.358], [2.735, 9.996, 12.644], [9.394, 0.018, 7.558], [6.517, 0.811, 9.872], [5.114, 3.696, 10.063], [2.123, 1.965, 6.22], [4.234, 6.462, 11.243], [7.169, 9.983, 14.698], [2.661, 6.268, 11.542], [6.756, 10.362, 6.642], [8.835, 9.25, 5.374], [1.628, 8.895, 13.138], [5.042, 6.992, 12.562], [10.26, 2.956, 9.015], [2.582, 0.539, 6.807], [6.294, 7.138, 6.865], [2.846, 9.879, 10.972], [7.734, 7.048, 6.184], [5.152, 7.164, 15.218], [8.815, 1.449, 10.343], [8.127, 0.469, 13.657], [7.153, 2.618, 17.831], [10.496, 7.589, 14.891], [1.059, 1.182, 10.379], [10.331, 5.324, 7.796], [4.158, 2.535, 10.6], [0.861, 4.989, 10.29], [7.49, 2.077, 9.683], [3.848, 5.179, 13.872], [3.7, 4.014, 6.117], [5.545, 8.405, 9.349], [4.273, 4.098, 16.119], [1.777, 7.432, 22.119], [5.274, 0.75, 23.647], [0.026, 1.063, 21.82], [5.273, 3.557, 23.585], [2.692, 4.986, 18.318], [8.777, 2.182, 22.114], [1.8, 6.751, 17.636], [0.472, 0.356, 18.093], [1.774, 0.75, 23.642], [5.159, 1.238, 17.73], [8.819, 7.716, 19.943], [5.278, 8.81, 23.593], [5.278, 7.434, 22.124], [8.397, 4.997, 19.162], [10.11, 2.815, 17.891], [3.527, 10.098, 23.218], [1.793, 7.693, 19.811], [0.028, 10.1, 23.216], [5.498, 1.763, 15.934], [3.526, 1.064, 21.827], [8.777, 5.997, 23.644], [5.272, 5.996, 23.647], [7.03, 8.842, 21.642], [5.354, 0.62, 14.254], [0.026, 6.316, 21.825], [8.779, 1.325, 18.259], [5.354, 8.222, 19.944], [1.775, 5.996, 23.64], [3.526, 6.317, 21.824], [1.773, 3.557, 23.58], [7.026, 6.318, 21.832], [8.898, 10.29, 19.658], [3.52, 3.586, 21.63], [0.024, 4.846, 23.209], [3.598, 0.113, 18.438], [0.026, 8.837, 21.639], [5.193, 2.271, 19.778], [10.289, 3.915, 19.448], [3.522, 4.846, 23.211], [5.275, 2.182, 22.118], [8.719, 2.515, 20.03], [0.221, 5.747, 18.665], [7.028, 10.1, 23.223], [5.28, 4.853, 19.486], [1.775, 2.182, 22.111], [7.218, 8.971, 19.509], [1.78, 8.808, 23.588], [8.775, 3.558, 23.583], [0.021, 3.588, 21.626], [10.412, 5.526, 14.868], [3.65, 3.73, 19.53], [0.166, 9.238, 19.619], [5.23, 9.7, 16.354], [7.024, 3.591, 21.632], [7.026, 1.067, 21.833], [8.778, 8.809, 23.596], [4.394, 2.561, 13.68], [2.34, 1.08, 12.792], [7.024, 4.847, 23.216], [6.883, 3.734, 19.512], [3.479, 8.907, 19.512], [1.394, 5.32, 16.246], [8.781, 0.751, 23.644], [8.945, 6.607, 17.988], [1.831, 10.266, 20.056], [3.098, 2.456, 17.879], [1.682, 2.586, 19.941], [2.228, 3.205, 15.092], [3.535, 8.84, 21.637], [7.51, 8.141, 17.624], [8.778, 7.436, 22.124], [1.058, 9.951, 15.48], [6.468, 5.155, 14.117], [3.868, 9.784, 13.839], [7.396, 3.619, 15.155], [9.645, 0.685, 13.994], [2.439, 7.822, 15.64], [0.522, 2.329, 13.645], [7.089, 9.553, 16.475], [8.757, 10.393, 16.746], [2.26, 3.668, 12.253], [3.551, 7.821, 17.798], [10.416, 9.817, 16.709], [0.062, 8.239, 17.725], [2.606, 3.935, 16.746], [8.823, 5.758, 16.276], [5.341, 0.552, 12.217], [2.037, 1.118, 18.801], [6.724, 0.065, 18.29], [3.419, 2.363, 12.127], [4.144, 8.273, 16.042]]}, "structure_after_r2SCAN": {"cell_angstrom": [10.5, 10.5, 29.0], "elements": "O O O O O Si O Si O O O O Si O Si O Si O Si O O O O Si O Si Si Si O Si O O O Si O Si Si O Si Si O O Si O O Si O Si O O O O O O O Si Si O O O O Si O O O O O O Si O O Si O Hf O O O O Hf Hf O O Hf O O Hf O O Hf O Hf O O O O O Hf O Hf O O O O O O O Hf O O O Hf Hf Hf O O Hf O Hf Hf O O O Hf Hf Hf O O O O O O Hf Hf Hf O O Hf O O O O O O Hf O O O Ho O O Ho Al O O O Al O Al O O Al O Al Al", "tags": "00010111010101100110000000010110111000000010110111001100010111111011110112222121121122112121222212112222122121122112121222111122211211121111121211111111111111111111", "positions_angstrom": [[1.98, 3.914, 8.113], [7.871, 2.614, 8.231], [5.545, 5.747, 6.735], [4.372, 7.529, 9.92], [4.013, 0.08, 6.155], [10.193, 2.145, 10.408], [4.778, 5.127, 10.909], [1.409, 5.338, 11.727], [9.98, 6.447, 5.353], [9.303, 4.108, 14.63], [4.756, 4.007, 8.502], [6.631, 3.39, 10.327], [0.583, 4.335, 8.842], [6.426, 8.937, 10.61], [0.91, 9.039, 14.472], [0.914, 9.46, 9.092], [7.845, 2.907, 6.616], [10.148, 2.941, 11.782], [1.946, 0.078, 9.678], [8.814, 4.104, 6.095], [8.344, 1.584, 5.78], [6.611, 7.559, 8.412], [1.002, 4.284, 5.699], [5.262, 9.753, 6.771], [1.362, 9.98, 6.579], [8.335, 0.04, 6.303], [10.143, 5.045, 6.194], [3.594, 3.945, 14.547], [5.351, 8.254, 6.147], [4.973, 6.463, 13.999], [7.107, 2.099, 13.564], [2.798, 0.661, 8.406], [0.349, 5.763, 12.88], [6.552, 10.423, 11.215], [7.891, 10.463, 12.183], [9.176, 7.733, 5.992], [5.084, 4.227, 6.933], [10.095, 8.07, 7.288], [2.203, 3.553, 6.525], [0.196, 9.522, 7.644], [6.27, 3.27, 6.365], [4.989, 9.603, 8.358], [2.516, 10.249, 12.542], [9.394, 0.018, 7.558], [6.448, 0.862, 9.888], [5.064, 3.774, 10.071], [2.123, 1.965, 6.22], [4.139, 6.578, 11.206], [6.97, 10.323, 14.585], [2.556, 6.458, 11.507], [6.756, 10.362, 6.642], [8.835, 9.25, 5.374], [1.232, 9.33, 12.916], [4.875, 7.165, 12.533], [10.26, 2.956, 9.015], [2.582, 0.539, 6.807], [6.294, 7.138, 6.865], [2.827, 10.029, 10.956], [7.734, 7.048, 6.184], [4.773, 7.533, 15.169], [8.75, 1.476, 10.321], [7.97, 0.728, 13.599], [6.701, 3.585, 17.57], [10.11, 8.121, 14.636], [0.994, 1.189, 10.363], [10.331, 5.324, 7.796], [4.078, 2.64, 10.643], [0.789, 5.08, 10.252], [7.424, 2.124, 9.675], [3.641, 5.452, 14.018], [3.7, 4.014, 6.117], [5.582, 8.43, 9.331], [4.175, 4.074, 16.101], [1.313, 8.514, 21.806], [4.811, 1.83, 23.334], [-0.437, 2.144, 21.508], [4.81, 4.638, 23.272], [2.524, 5.966, 17.816], [8.314, 3.263, 21.801], [1.403, 7.584, 17.246], [0.036, 1.293, 17.644], [1.311, 1.831, 23.329], [4.732, 2.43, 17.401], [8.415, 8.718, 19.657], [4.814, 9.891, 23.28], [4.814, 8.515, 21.811], [7.996, 6.022, 18.894], [9.668, 3.748, 17.62], [3.064, 11.179, 22.906], [1.331, 8.698, 19.516], [-0.435, 11.181, 22.904], [5.738, 2.066, 15.723], [3.062, 2.145, 21.514], [8.313, 7.078, 23.331], [4.808, 7.077, 23.334], [6.567, 9.923, 21.329], [5.138, 0.854, 14.091], [-0.437, 7.397, 21.512], [8.354, 2.273, 18.022], [4.873, 9.165, 19.666], [1.311, 7.077, 23.327], [3.062, 7.398, 21.511], [1.309, 4.638, 23.267], [6.562, 7.398, 21.519], [8.456, 11.273, 19.392], [3.056, 4.667, 21.317], [-0.44, 5.927, 22.896], [3.259, 1.136, 18.123], [-0.438, 9.918, 21.326], [4.745, 3.342, 19.463], [9.856, 4.883, 19.147], [3.059, 5.928, 22.898], [4.812, 3.263, 21.805], [8.245, 3.543, 19.744], [-0.126, 6.665, 18.343], [6.564, 11.181, 22.91], [4.858, 5.887, 19.231], [1.312, 3.262, 21.798], [6.747, 9.928, 19.225], [1.316, 9.889, 23.275], [8.311, 4.639, 23.27], [-0.442, 4.669, 21.313], [9.964, 6.047, 14.662], [3.229, 4.769, 19.257], [-0.304, 10.165, 19.211], [4.836, 10.254, 15.907], [6.561, 4.672, 21.319], [6.563, 2.148, 21.52], [8.314, 9.89, 23.283], [4.208, 2.78, 13.59], [2.181, 1.334, 12.756], [6.561, 5.928, 22.903], [6.477, 4.792, 19.204], [3.038, 9.889, 19.12], [0.975, 5.881, 15.961], [8.318, 1.832, 23.331], [8.542, 7.573, 17.639], [1.36, 11.245, 19.672], [2.568, 3.411, 17.723], [1.185, 3.617, 19.667], [2.038, 3.616, 15.015], [3.071, 9.921, 21.324], [7.062, 9.046, 17.4], [8.314, 8.517, 21.811], [0.88, 10.419, 15.326], [6.244, 5.488, 14.164], [3.552, 9.944, 13.809], [7.156, 3.813, 14.932], [9.432, 0.97, 14.241], [2.076, 8.199, 15.29], [0.335, 2.76, 13.672], [6.583, 10.528, 16.379], [8.236, 11.366, 16.586], [2.065, 3.949, 12.308], [3.011, 8.803, 17.43], [9.904, 10.828, 16.125], [-0.472, 9.153, 17.349], [2.221, 4.689, 16.474], [8.506, 6.531, 16.056], [5.355, 0.351, 12.208], [1.574, 2.065, 18.478], [6.116, 0.964, 18.066], [3.15, 2.636, 12.05], [3.76, 8.909, 15.486]]}, "notes_on_the_results": {"known_limit": "Where our DFT code holds a lanthanide's 4f shell in the core, it uses pslibrary's PAW files with an added f projector. That projector was set by agreement with VASP, so a repeat in VASP isn't wholly independent. "}, "run_times": ["melt and quench of 2 cells with the learned potential PET-MAD, 64 runs (164 atoms): 3,241 to 6,886 s each on 4 vCPUs (AMD EPYC, Intel Xeon).", "r²SCAN relaxation in our DFT code, 128 runs (164 atoms): 120 to 968 s each on 16 vCPUs (AMD EPYC, Intel Xeon).", "HSE06 single point in our DFT code, 4 runs (164 atoms): 566 to 756 s each on 16 vCPUs (AMD EPYC, Intel Xeon)."]}